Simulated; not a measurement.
{"formula": "FrIrF6", "space_group": "C2/m", "property": "electric field gradients and quadrupole couplings", "method": {"name": "r²SCAN", "program": "dft", "known_error": "These runs use the DFT code's usual PAW data, as the ground state did."}, "notes": ["The gradients are for atoms at rest. Vzz is the tensor's principal value of largest size. A coupling is the size of eQVzz/h, for the isotope's tabulated quadrupole moment Q (Stone, IAEA, INDC(NDS)-0833, 2021). A site's number counts its element's sites in the structure's order.", "Spin–orbit coupling is left out, which can move the gradients at and beside Ir. In our tests it moved some heavy elements' by next to nothing, and Bi's in Bi₂Se₃ by over half.", "We haven't compared a gradient at Fr with measurement, so the known error doesn't cover it.", "The gradients are those of the magnetic state, whose order, uneven filling of the orbitals or slight distortion can give a site a gradient or an asymmetry that the structure's symmetry forbids. Where it makes a site's atoms differ, the largest is given. An NQR line leaves out the hyperfine field of that order, which would split it.", "The gradient at Ir depends on how its open d shell is filled, which spin–orbit coupling, left out here, can change. In our tests on four salts of Fe with nearly degenerate d orbitals, the splittings were mostly 1.6 to 3 times too large.", "The remaining notes are on the crystal's structure and ground state.", "Nearly all the compounds of Fr from which the hull is built are copies of like elements' compounds, so a missing competing phase is likelier than usual.", "The magnetic orders were compared without spin–orbit coupling, which is strong on Ir, and can change which is lowest.", "r²SCAN can choose the wrong magnetic order, or give one to a crystal that really has none."], "caution": "The crystal's structure or ground state is in some doubt; see the notes after the results.", "values": {"sites": {"Fr": {"Vzz_1e21_V_per_m2": 12.2, "asymmetry": 0.43}, "Ir": {"Vzz_1e21_V_per_m2": 45.5, "asymmetry": 0.08, "Vzz_axis": "at 44° to its shortest bond (to F)", "isotope": "191Ir", "quadrupole_coupling_size_MHz": 898, "highest_NQR_line_MHz": 449}, "F1": {"Vzz_1e21_V_per_m2": 17.8, "asymmetry": 0.45}, "F2": {"Vzz_1e21_V_per_m2": 16.4, "asymmetry": 0.26}}}, "structure": {"cell": {"a": 10.388, "b": 5.666, "c": 6.453, "beta": 124.61}, "sites": [["Fr", "2a", 0, 0, 0], ["Ir", "2d", 0, 0.5, 0.5], ["F", "4i", 0.4113, 0, 0.6903], ["F", "8j", 0.1453, 0.2694, 0.7163]], "relaxed_in": "r²SCAN", "starting_structure": "a guess, made by putting other elements into another crystal's structure, with its cell estimated from like compounds, by learned potentials and a fit to DFT's volumes"}, "ground_state": {"method": "r²SCAN", "program": "dft", "energy_above_hull_meV_per_atom": 0, "magnetic_order": "antiferromagnetic"}, "notes_on_the_results": {"notes": ["By Löwdin's projections in the DFT code, Ir's d orbitals hold 6.40 electrons, and dxy + dx²−y² − (dxz + dyz)/2 − dz² is +0.58, with z along the axis of Vzz. These counts move charge from anions to cations, so they compare only between sites with like neighbours, and to about 0.03 electron. A positive imbalance makes Vzz more positive, but uneven p orbitals, which aren't counted, often outweigh it.", "The gradient at Ir is less sure than the known error says.", "The remaining notes are on the crystal's structure and ground state.", "The crystal's relaxation began in space group R-3m with 8 atoms in the primitive cell, and didn't keep that symmetry.", "Without a U, the gap in r²SCAN of a compound with moments on an open d shell can be several times too narrow.", "By the formula's charges, its Ir has four 5d electrons, and in an octahedron spin–orbit coupling usually leaves such an ion with no moment (J = 0). So the real crystal may well have no moments on Ir, and no order of them. In our tests K₂OsBr₆ and Ba₂YIrO₆ kept their moments even with the coupling, though both are really non-magnetic (Warzanowski et al., doi:10.1103/PhysRevB.108.125120, 2023; and Hammerath et al., arXiv:1707.06027, 2017)."]}, "run_times": {"this_property": ["r²SCAN single point with electric field gradients (16 atoms, 140 k-points, spin-polarised): 22 s on 16 vCPUs (Intel Xeon).", "r²SCAN single point (16 atoms, 140 k-points, spin-polarised): 37 s on 16 vCPUs (Intel Xeon).", "Together these used 16 vCPU-minutes."]}}